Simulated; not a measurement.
{"formula": "CoPuBr6", "space_group": "C2/m", "property": "magnetic ground state among collinear orders", "method": {"name": "r²SCAN+U+rVV10 (U = 2.3 eV on Co)", "program": "dft", "known_error": "On oxides and halides with a U in our tests, it told rightly whether a magnet has a net moment or is an antiferromagnet in 158 of 184, missed measured ordered moments by 0.3 μB on average, and gave an order to 10 of 11 that really have none."}, "notes": ["The moments are spins alone, and a site's is that within a sphere whose radius is about 0.4 of its atom's shortest bond.", "The values with spin–orbit coupling rest on a further run, with no atom moved and the spins started along c. All the others leave it out. A small change in an actinide's spin doesn't show that the coupling matters little.", "A partly filled 5f shell has several states in r²SCAN, and a calculation can end in one that is up to 0.1 eV per atom above the lowest, with another gap and another ranking of the magnetic orders.", "The moments on plutonium are the spins alone, without the orbital moment, which opposes the spin and is usually as large or larger. The real moments on plutonium, and their order, may be quite different, or they may vanish. With five 5f electrons plutonium's real moment is about 1 μB at most, and with six it is zero, so a larger spin here doesn't mean a larger real moment.", "r²SCAN puts the filled 5f levels of plutonium too high and the empty ones too low, so the real gap may be much wider than r²SCAN's, as it was by 1.5 to 2 eV in our tests of three dioxides."], "caution": "Some of these results are doubtful; see the notes after them.", "values": {"magnetic_order": "antiferromagnetic", "kind_of_order_is_decided_in_this_method": false, "net_moment_μB_per_formula_unit": 0.0, "site_moments_μB": {"Co": [2.65, -2.65], "Pu": [4.01, -4.01]}, "with_spin_orbit": {"sizes_of_spin_moments_μB": {"Co": 2.65, "Pu": 3.82}}, "without_it_on_the_same_k_points": {"sizes_of_spin_moments_μB": {"Co": 2.65, "Pu": 4.01}}, "list_of_orders": [{"order": "the ground state's order (spins opposed in none of the Co–Pu pairs at 3.33 Å, none of the Co–Co pairs at 6.59 Å and all at 6.61 Å)", "energy_meV_per_magnetic_atom": -0.5}, {"order": "spins opposed in none of the Co–Pu pairs at 3.33 Å, half of the Co–Co pairs at 6.59 Å and 3/4 at 6.61 Å", "energy_meV_per_magnetic_atom": -0.5}, {"order": "spins opposed in none of the Co–Pu pairs at 3.33 Å, all of the Co–Co pairs at 6.59 Å and half at 6.61 Å", "energy_meV_per_magnetic_atom": -0.4}, {"order": "parallel spins", "energy_meV_per_magnetic_atom": 0}, {"order": "spins opposed in all of the Co–Pu pairs at 3.33 Å, all of the Co–Co pairs at 6.59 Å and half at 6.61 Å", "energy_meV_per_magnetic_atom": 12.3}, {"order": "Co opposed to Pu (spins opposed in all of the Co–Pu pairs at 3.33 Å, none of the Co–Co pairs at 6.59 Å and none at 6.61 Å)", "energy_meV_per_magnetic_atom": 33}]}, "structure": {"cell": {"a": 6.585, "b": 11.451, "c": 6.664, "beta": 90.04}, "sites": [["Co", "2a", 0, 0, 0], ["Pu", "2c", 0, 0, 0.5], ["Br", "4i", 0.3195, 0, 0.2337], ["Br", "8j", 0.1567, 0.1596, 0.7691]], "relaxed_in": "r²SCAN+U+rVV10 (U = 2.3 eV on Co)", "starting_structure": "a calculated one from the Alexandria database"}, "ground_state": {"method": "r²SCAN+U+rVV10", "program": "dft", "energy_above_hull_meV_per_atom": 37}, "notes_on_the_results": {"notes": ["By their coarse meshes of k-points, the list's energies can be several meV off.", "The crystal's structure is within 0.1 Å of space group P-31m.", "The magnetic order is undecided, since the lowest states are too close to rank with confidence. One of them has a net moment of 7.0 μB per formula unit, and the values are for another. Spins are parallel out to 6.58 Å, and opposed in all of the Co–Co pairs at 6.60 Å and in all of the Pu–Pu pairs at 6.60 Å. The spins form alternating (010) layers, 5.7 Å apart.", "This is the lowest state found from 15 collinear starts. The list's distances and energies, per Co or Pu atom, are from rougher runs with fewer k-points, on the structure relaxed from parallel spins. With the two compared states relaxed and with the full k-points, this state lies 0.4 meV per Co or Pu atom below parallel spins. The gap depends on the order: in r²SCAN+U+rVV10 and on the same k-points, another state, with a net moment of 7.0 μB per formula unit, has a gap that is 0.06 eV narrower. The list leaves out further states, from +6.2 up.", "The electrons with a U may settle in several states, and this is the lowest that a search found in this cell."]}}